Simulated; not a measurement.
{"material": "amorphous Sn₄₁Zn₄₀Al₁₉ oxide", "family": "amorphous oxide semiconductors", "design": {"base": "Sn", "second": "Zn", "second_percent": 40, "third": "Al", "third_percent": 19, "fourth": null, "fourth_percent": 0}, "nominal_atomic_percent": {"Al": 7.58, "O": 60.08, "Sn": 16.37, "Zn": 15.97}, "method": "One cell of this glass, which learned potentials quenched from the melt and DFT then relaxed. One cell's values scatter about the glass's. Springs kept the hot anions from pairing. So fast a quench leaves more disorder than a real glass has, and the composition may really crystallise or unmix. VASP then calculated the cells in r²SCAN+rVV10 at one k-point, without spin. A cell counts as relaxed if no force is over 0.15 eV/Å. A learned potential proposes how the ions follow a strain or a field, and directions in which it slides are pinned. That can leave one cell's modulus a fifth too high. The moduli are Voigt's averages, an upper bound. Neighbours are counted within 1.32 times the cation's usual distance to its three nearest anions, and their means are over the cations. The mean bond length averages each kind of bond's median. The formation energy is from the elements' crystals and molecules, whose runs had their own cutoff and k-meshes, with no correction. The electrons' responses are plain r²SCAN's. The spectrum is of independent electrons on a finer mesh, with the empty bands raised by HSE06's shift. Tauc's line is fitted where α is 30,000 to 200,000 per cm, and no gap is given where it ends well below the cells' lowest transitions. The index is at 633 nm, from ε∞ in a finite field, with that spectrum's dispersion.", "check_against_measurements": {"summary": "Against measurements on dense films and bulk glasses of oxides and oxynitrides, this method's mean error, and its root-mean-square error in a change, were: density 1% low and 5% (45 cases); Young's modulus 18% low and 21% (29 cases); index 1% high and 3% (34 cases); dielectric constant κ 3% low and 37% (76 cases); Tauc gap 13% low and 23% (31 cases, and 1 with no value). Over amorphous materials of all sorts, they were 1% high and 2% for 50 bond lengths, and 1% high and 13% for 53 coordination numbers. No formation energy or thermal conductivity was compared.", "properties": {"density": {"bar": "met", "least_change_taken_as_resolved": "12%"}, "Young's modulus": {"bar": "missed, with an error in a change of 21% (23% among films), against a bar of 11% and 64% for predicting no change", "least_change_taken_as_resolved": "26%"}, "refractive index": {"bar": "missed, with an error in a change of 4.1% among films, against a bar of 3.5% and 19% for predicting no change", "least_change_taken_as_resolved": "7%"}, "dielectric constant κ": {"bar": "missed, with an error in a change of 37% (45% among films), against a bar of 15% and 90% for predicting no change", "least_change_taken_as_resolved": "57%"}, "mean bond length": {"bar": "missed, with an error in a change of 2.7% among films, against a bar of 2% and 22% for predicting no change", "least_change_taken_as_resolved": "4%"}, "mean coordination number": {"bar": "missed, with an error in a change of 13% (15% among films), against a bar of 10% and 69% for predicting no change", "least_change_taken_as_resolved": "17%"}}}, "atoms_in_the_cell": {"Al": 8, "O": 60, "Sn": 16, "Zn": 16}, "density_g_per_cm3": 5.644, "youngs_modulus_gpa": 116.34, "mean_coordination": 5.05, "mean_bond_length_angstrom": 1.999, "formation_energy_ev_per_atom": -1.965, "bulk_modulus_gpa": 101.182, "shear_modulus_gpa": 44.46, "failures": [], "structure_from_the_learned_potential": {"cubic_cell_side_angstrom": 10.682, "positions_angstrom": {"Al": [[10.529, 8.926, 1.476], [0.691, 8.779, 4.407], [1.065, 5.886, 4.843], [6.705, 9.519, 7.881], [5.287, 7.035, 8.752], [8.015, 6.922, 7.073], [0.454, 1.531, 1.731], [6.343, 0.49, 4.673]], "O": [[7.43, 1.343, 0.09], [0.994, 6.3, 9.082], [5.747, 1.694, 5.996], [4.094, 8.095, 1.705], [8.711, 2.901, 5.983], [9.786, 1.984, 0.626], [0.837, 10.461, 1.731], [9.798, 7.767, 0.289], [8.162, 9.896, 9.059], [5.978, 0.522, 8.383], [3.497, 0.71, 2.253], [4.589, 2.206, 10.518], [0.609, 7.436, 5.49], [2.234, 5.844, 3.533], [8.768, 5.313, 6.974], [10.444, 5.062, 4.0], [3.461, 4.321, 7.83], [5.193, 9.415, 6.838], [6.224, 6.517, 7.313], [3.345, 2.337, 5.755], [6.18, 10.222, 1.324], [8.868, 4.266, 9.435], [6.108, 8.507, 9.273], [6.684, 1.646, 3.347], [1.666, 1.899, 0.29], [2.983, 1.487, 8.171], [5.102, 7.812, 4.221], [8.918, 1.794, 8.292], [4.213, 3.123, 3.055], [10.056, 8.525, 3.209], [2.58, 9.971, 6.521], [1.39, 4.84, 6.266], [0.394, 10.599, 9.015], [6.5, 3.71, 1.175], [10.296, 9.961, 5.36], [6.953, 7.65, 1.22], [7.868, 0.427, 5.76], [7.93, 8.693, 6.812], [0.6, 1.615, 6.161], [1.488, 2.659, 2.678], [3.591, 10.182, 10.457], [1.488, 8.175, 1.072], [8.414, 6.946, 8.949], [8.461, 5.508, 0.892], [0.729, 3.371, 8.51], [2.321, 9.089, 3.826], [5.752, 5.632, 9.806], [3.542, 7.042, 8.964], [9.581, 1.22, 3.098], [0.325, 4.928, 0.807], [9.023, 9.981, 0.917], [5.86, 4.496, 5.123], [6.141, 3.411, 8.043], [5.457, 5.641, 2.668], [8.018, 4.189, 3.436], [7.979, 6.907, 5.088], [7.258, 9.798, 3.665], [3.354, 6.946, 6.119], [3.098, 4.341, 0.314], [4.588, 10.642, 4.702]], "Sn": [[2.79, 9.608, 1.716], [5.442, 0.454, 10.407], [3.754, 8.761, 5.345], [9.622, 1.333, 5.088], [6.112, 3.706, 3.249], [3.289, 2.575, 1.359], [9.884, 5.93, 10.099], [7.27, 1.945, 7.256], [9.358, 0.637, 9.838], [7.959, 8.413, 10.375], [4.184, 0.571, 6.852], [6.468, 5.721, 0.998], [8.571, 8.803, 4.843], [2.369, 6.084, 7.591], [7.827, 0.589, 2.017], [1.945, 2.937, 7.043]], "Zn": [[7.258, 4.923, 8.468], [3.453, 1.534, 4.001], [8.199, 3.256, 0.308], [0.8, 10.518, 7.118], [4.831, 3.706, 6.455], [3.803, 6.629, 2.944], [1.297, 4.565, 2.501], [9.695, 3.663, 7.717], [1.336, 3.767, 10.261], [9.36, 5.188, 2.481], [2.137, 0.541, 9.67], [5.81, 8.656, 2.489], [5.929, 6.398, 5.22], [8.695, 4.796, 5.11], [2.295, 7.165, 10.429], [4.501, 3.93, 9.557]]}}, "structure_relaxed_by_dft": {"cubic_cell_side_angstrom": 10.663, "positions_angstrom": {"Al": [[10.506, 8.899, 1.478], [0.693, 8.765, 4.407], [1.056, 5.866, 4.841], [6.699, 9.511, 7.859], [5.269, 7.041, 8.735], [7.998, 6.915, 7.053], [0.449, 1.517, 1.742], [6.324, 0.497, 4.656]], "O": [[7.416, 1.338, 0.076], [0.992, 6.287, 9.083], [5.738, 1.698, 5.981], [4.088, 8.06, 1.681], [8.691, 2.909, 5.962], [9.77, 1.98, 0.629], [0.834, 10.431, 1.717], [9.795, 7.773, 0.258], [8.156, 9.879, 9.036], [5.972, 0.527, 8.358], [3.493, 0.696, 2.245], [4.582, 2.195, 10.49], [0.621, 7.423, 5.495], [2.244, 5.826, 3.552], [8.757, 5.315, 6.96], [10.431, 5.033, 3.998], [3.452, 4.321, 7.825], [5.187, 9.401, 6.825], [6.207, 6.524, 7.295], [3.334, 2.34, 5.74], [6.159, 10.21, 1.323], [8.867, 4.251, 9.422], [6.093, 8.512, 9.259], [6.673, 1.65, 3.332], [1.661, 1.895, 0.298], [2.977, 1.487, 8.16], [5.096, 7.811, 4.211], [8.916, 1.784, 8.26], [4.205, 3.117, 3.045], [10.032, 8.51, 3.215], [2.571, 9.952, 6.518], [1.382, 4.836, 6.27], [0.388, 10.563, 8.997], [6.474, 3.708, 1.157], [10.282, 9.946, 5.355], [6.929, 7.653, 1.216], [7.854, 0.432, 5.742], [7.925, 8.687, 6.794], [0.608, 1.619, 6.141], [1.491, 2.62, 2.707], [3.583, 10.15, 10.428], [1.479, 8.125, 1.105], [8.382, 6.932, 8.929], [8.439, 5.53, 0.882], [0.719, 3.346, 8.5], [2.317, 9.079, 3.822], [5.732, 5.638, 9.787], [3.526, 7.045, 8.962], [9.57, 1.209, 3.087], [0.303, 4.912, 0.841], [8.999, 9.957, 0.926], [5.864, 4.482, 5.115], [6.135, 3.419, 8.038], [5.458, 5.639, 2.677], [8.017, 4.161, 3.404], [7.966, 6.896, 5.074], [7.251, 9.793, 3.652], [3.379, 6.936, 6.128], [3.082, 4.344, 0.33], [4.577, 10.625, 4.692]], "Sn": [[2.786, 9.576, 1.705], [5.43, 0.435, 10.371], [3.749, 8.751, 5.342], [9.607, 1.343, 5.078], [6.104, 3.701, 3.239], [3.295, 2.56, 1.349], [9.864, 5.926, 10.08], [7.259, 1.956, 7.241], [9.346, 0.639, 9.814], [7.944, 8.404, 10.357], [4.175, 0.579, 6.835], [6.453, 5.721, 0.997], [8.558, 8.789, 4.823], [2.361, 6.083, 7.585], [7.81, 0.592, 2.008], [1.942, 2.935, 7.032]], "Zn": [[7.251, 4.929, 8.475], [3.41, 1.54, 3.987], [8.178, 3.249, 0.3], [0.781, 10.485, 7.102], [4.82, 3.716, 6.446], [3.801, 6.62, 2.954], [1.334, 4.534, 2.509], [9.683, 3.675, 7.686], [1.306, 3.754, 10.255], [9.383, 5.122, 2.44], [2.126, 0.533, 9.652], [5.796, 8.646, 2.491], [5.911, 6.386, 5.212], [8.67, 4.809, 5.081], [2.304, 7.11, 10.452], [4.502, 3.926, 9.542]]}}, "run_times": ["melt and quench on the learned potential PET-MAD-S 1.6 (with VASP's single points, to correct its pressure), 6 runs (98 to 103 atoms): 2,723 to 7,362 s each on 16 vCPUs (AMD EPYC).", "r²SCAN+rVV10 relaxation in VASP, 6 runs (98 to 103 atoms): 529 to 1,948 s each on 16 vCPUs (AMD EPYC, Intel Xeon).", "r²SCAN response to a field in VASP, 4 runs (98 to 103 atoms): 2,124 to 3,257 s each on 16 vCPUs (AMD EPYC, Intel Xeon).", "r²SCAN+rVV10 force constants in VASP, 4 runs (98 to 103 atoms): 1,442 to 1,798 s each on 16 vCPUs (AMD EPYC, Intel Xeon).", "r²SCAN+rVV10 elastic constants in VASP, 6 runs (98 to 103 atoms): 1,881 to 4,182 s each on 16 vCPUs (AMD EPYC, Intel Xeon).", "HSE06 levels in VASP, 4 runs (98 to 103 atoms): 178 to 621 s each on 16 vCPUs (AMD EPYC, Intel Xeon).", "r²SCAN optical spectrum in VASP, 4 runs (98 to 103 atoms): 1,032 to 2,196 s each on 16 vCPUs (AMD EPYC, Intel Xeon)."]}